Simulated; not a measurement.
{"formula": "C13H15NO6", "space_group": "P2_1", "property": "Bader charges", "method": {"name": "r²SCAN+rVV10, with Bader's analysis of the density", "program": "our DFT code", "known_error": "In our tests on over 100 crystals, our DFT code's and VASP's mean charges of an element differed by 0.01 e in the median, and by about 0.3 e at most, in perchlorates, where our DFT code's match a calculation with all the electrons."}, "notes": ["Sites are numbered by element in the order of the structure's list, and are given only where an element's atoms differ by 0.05 e or more.", "A Bader charge is not an oxidation state: in a salt it's usually smaller, and in an alloy it also counts how the atoms share the space.", "Our own script averages the atoms' charges, and gives any maximum of the density on a bond between two like atoms of a non-metal or metalloid to those atoms.", "The remaining notes are on the crystal's structure and ground state.", "In a crystal of molecules, the gap in r²SCAN+rVV10 was typically 35 to 45% narrower than by G₀W₀ in our tests."], "values": {"mean_charges_e": {"C": 0.21, "H": 0.18, "O": -0.98, "N": 0.42}, "charges_of_unlike_sites_e": {"C1": 0.01, "C2": 0.0, "C3": 0.38, "C4": 1.59, "C5": 0.54, "C6": 0.23, "C7": 0.03, "C8": 0.01, "C9": -0.02, "C10": -0.01, "C11": 0.05, "C12": -0.02, "C13": -0.03, "H1": 0.05, "H2": 0.03, "H3": 0.03, "H4": 0.08, "H5": 0.09, "H6": 0.03, "H7": 0.1, "H8": 0.12, "H9": 0.03, "H10": 0.63, "H11": 0.65, "H12": 0.06, "H13": 0.63, "H14": 0.06, "H15": 0.06, "O1": -0.49, "O2": -1.18, "O3": -1.23, "O4": -1.21, "O5": -1.26, "O6": -0.49}, "mean_basin_volumes_Å3": {"C": 8.5, "H": 5.2, "O": 16.2, "N": 6.8}}, "structure": {"cell": {"a": 5.198, "b": 7.794, "c": 14.515, "beta": 95.76}, "sites": [["C", "2a", 0.0297, 0.0006, 0.4241], ["C", "2a", 0.0521, 0.5798, 0.9971], ["C", "2a", 0.0674, 0.571, 0.9023], ["C", "2a", 0.1056, 0.1931, 0.2419], ["C", "2a", 0.1011, 0.3338, 0.609], ["C", "2a", 0.1164, 0.3322, 0.7161], ["C", "2a", 0.1204, 0.6567, 0.6154], ["C", "2a", 0.1477, 0.6534, 0.7209], ["C", "2a", 0.2426, 0.5, 0.0559], ["C", "2a", 0.2663, 0.4858, 0.864], ["C", "2a", 0.266, 0.485, 0.7606], ["C", "2a", 0.4452, 0.4148, 0.0198], ["C", "2a", 0.4568, 0.4084, 0.9247], ["H", "2a", -0.0174, 0.2237, 0.5839], ["H", "2a", 0.0471, 0.0018, 0.4997], ["H", "2a", 0.022, 0.7744, 0.5913], ["H", "2a", 0.0807, 0.8235, 0.2641], ["H", "2a", 0.1075, 0.1479, 0.9771], ["H", "2a", 0.2267, 0.0014, 0.4037], ["H", "2a", 0.234, 0.5051, 0.13], ["H", "2a", 0.2786, 0.7563, 0.7476], ["H", "2a", 0.3138, 0.6596, 0.5921], ["H", "2a", 0.3743, 0.4511, 0.3667], ["H", "2a", 0.4216, 0.2097, 0.5806], ["H", "2a", 0.3845, 0.843, 0.1033], ["H", "2a", 0.4069, 0.4472, 0.4744], ["H", "2a", 0.4058, 0.853, 0.9342], ["H", "2a", 0.4635, 0.477, 0.7417], ["O", "2a", 0.098, 0.0472, 0.7634], ["O", "2a", 0.133, 0.1489, 0.1534], ["O", "2a", 0.2876, 0.2638, 0.2847], ["O", "2a", 0.3488, 0.3272, 0.5766], ["O", "2a", 0.425, 0.5207, 0.4209], ["O", "2a", 0.477, 0.1584, 0.7555], ["N", "2a", 0.2411, 0.1669, 0.749]], "relaxed_in": "r²SCAN+rVV10", "starting_structure": "a measured one from the Crystallography Open Database"}, "ground_state": {"method": "r²SCAN+rVV10", "program": "our DFT code", "energy_above_hull_meV_per_atom": 263, "magnetic_order": "none"}, "run_times": {"this_property": ["Our DFT code, r²SCAN+rVV10 single point with Bader charges (70 atoms, 72 k-points): 69 s on 16 vCPUs (Intel Xeon)."]}}